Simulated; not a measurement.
{"formula": "KZnAs", "space_group": "P6_3/mmc", "property": "large polarons", "method": {"name": "r²SCAN+rVV10, by Fröhlich's model and Feynman's solution of it, from the band masses, the Born charges and the vibrations at Γ, with the response to a field in r²SCAN", "program": "dft", "known_error": "In our tests on six simple semiconductors and halides, the electrons' coupling lay within 20% of the value that follows from measurements in five (listed by Devreese, arXiv:cond-mat/0004497) and was half of it in CuCl (whose measured phonon we took from memory), and holes, edges of d or f bands and compounds of Pb, Bi or Po weren't tested."}, "notes": ["Spin–orbit coupling is left out. Where an edge is made of the levels of As, other than s levels, it can change that carrier's mass severalfold, and the other values change with the mass.", "Masses are in electron masses, at the polar phonons' energy from each band edge, and α is the Fröhlich coupling. The model leaves out short-range forces, which can trap a carrier whatever its α."], "caution": "Some of these results are doubtful; see the notes after them.", "values": {"electron_frohlich_coupling": 0.323, "electron_polaron_binding_meV": 7.5, "electron_polaron_mass_m_e": 0.096, "hole_frohlich_coupling": 0.66, "hole_polaron_binding_meV": 15, "hole_polaron_mass_m_e": 0.43, "mean_longitudinal_polar_phonon_meV": 23}, "structure": {"cell": {"a": 4.196, "c": 10.109}, "sites": [["K", "2a", 0, 0, 0], ["Zn", "2c", "1/3", "2/3", 0.25], ["As", "2d", "1/3", "2/3", 0.75]], "relaxed_in": "r²SCAN+rVV10", "starting_structure": "a measured one from the Crystallography Open Database"}, "ground_state": {"method": "r²SCAN+rVV10", "program": "dft", "energy_above_hull_meV_per_atom": 0, "magnetic_order": "none"}, "notes_on_the_results": {"notes": ["ε∞ is 8.27 and ε₀ is 11.6, and 1/ε∞ − 1/ε₀, as a mean over directions, is 0.0382. The longitudinal polar modes that screen most lie between 14 and 34 meV.", "Electrons, at Γ: the conductivity mass is 0.091, and α uses ⟨√m⟩² = 0.099. Summed over the polar modes, α is 0.32, and with a mean phonon of 23 meV the length √(ħ/2mω) is 40.9 Å. The polaron is bound by 7.5 meV, and its mass is 0.096. By direction and band, the masses run from about 0.065 to 0.32 or more, so one mass stands for them only roughly.", "Holes, at Γ: the conductivity mass is 0.37, and α uses ⟨√m⟩² = 0.37, over 2 bands. Summed over the polar modes, α is 0.66, and with a mean phonon of 23 meV the length √(ħ/2mω) is 21.2 Å. The polaron is bound by 15.1 meV, and its mass is 0.43. With the band's anisotropy, the coupling adds to the polaron's mass, to first order, as α = 0.80 would in a round band. By direction and band, the masses run from about 0.050 to 4.2 or more, so one mass stands for them only roughly.", "Each band within 0.12 eV of an edge is calculated out to 0.4 Å⁻¹ from it, and interpolated smoothly between the calculated directions. The conductivity mass is from the carriers' mean squared speed in those bands, by Boltzmann's weights. Their kT is set to two fifths of the phonons' energy, so that a parabolic band's current would be carried at that energy.", "For the coupling and the range of masses, a band is taken as a parabola in each direction, which understates α and the polaron's mass where it flattens further out. Where it doesn't reach the phonons' energy, the parabola is fitted where it comes nearest to that, and is rough. In the coupling, a split-off band counts by its Boltzmann factor at 300 K, or is left out if it's over 0.04 eV away and flat in some direction. A polaron's mass is the conductivity mass times the factor that Feynman's whole solution gives for the ellipsoid that best fits its band.", "With so narrow a calculated gap, ε∞ and a light band's mass can be far off, and the polarons' values with them.", "The remaining notes are on the crystal's structure and ground state.", "At its size, the gap in r²SCAN+rVV10 is typically 20 to 40% too narrow, by our tests, and can be under half the real one."]}, "run_times": {"this_property": ["r²SCAN+rVV10 finite-difference Γ-point phonons with their ground state (6 atoms, 192 k-points): 20 s on 16 vCPUs (AMD EPYC).", "r²SCAN DFPT permittivity and Born charges with their ground state (6 atoms, 192 k-points, 500-point k-mesh for the density and further k-points of its own for the field's response): 2.4 min on 4 vCPUs (AMD EPYC).", "r²SCAN+rVV10 single point with band energies (6 atoms, 192 k-points, bands at 42 k-points): 9 s on 4 vCPUs (AMD EPYC).", "r²SCAN+rVV10 single point with band energies (6 atoms, 192 k-points, bands at 169 k-points): 20 s on 4 vCPUs (Intel Xeon).", "Together these used 17 vCPU-minutes."]}}